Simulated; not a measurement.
{"formula": "La3FeAlS7", "space_group": "P6_3", "property": "magnetic ground state among collinear orders", "method": {"name": "r²SCAN", "program": "dft", "known_error": "On insulators without a U in our tests, it told rightly whether a magnet has a net moment or is an antiferromagnet in 124 of 135, missed measured ordered moments by 0.4 μB on average, and gave an order to 9 of 22 that really have none."}, "notes": ["The moments are spins alone, and a site's is that within a sphere whose radius is about 0.4 of its atom's shortest bond."], "caution": "Some of these results are doubtful; see the notes after them.", "structure": {"cell": {"a": 10.192, "c": 6.09}, "sites": [["La", "6c", 0.1407, 0.3738, 0], ["Fe", "2a", 0, 0, 0.2925], ["Al", "2b", "1/3", "2/3", 0.421], ["S", "2b", "1/3", "2/3", 0.7849], ["S", "6c", 0.0872, 0.2284, 0.5486], ["S", "6c", 0.1014, 0.5815, 0.2765]], "relaxed_in": "r²SCAN", "starting_structure": "a calculated one from the Materials Project"}, "values": {"magnetic_order": "antiferromagnetic", "kind_of_order_is_decided_in_this_method": false, "net_moment_μB_per_formula_unit": 0.0, "site_moments_μB": {"Fe": [3.36, -3.36]}, "list_of_orders": [{"order": "the ground state's order (spins opposed in all of the Fe–Fe pairs at 3.05 Å, none at 10.14 Å and none at 10.20 Å)", "energy_meV_per_magnetic_atom": -117}, {"order": "spins opposed in all of the Fe–Fe pairs at 3.05 Å, none at 10.14 Å and all at 10.20 Å", "energy_meV_per_magnetic_atom": -117}, {"order": "spins opposed in none of the Fe–Fe pairs at 3.05 Å, all at 10.14 Å and none at 10.20 Å", "energy_meV_per_magnetic_atom": -57}, {"order": "parallel spins", "energy_meV_per_magnetic_atom": 0}]}, "ground_state": {"method": "r²SCAN", "program": "dft", "energy_above_hull_meV_per_atom": 0}, "notes_on_the_results": {"notes": ["By their coarse meshes of k-points, the list's energies can be several meV off.", "The magnetic order is undecided, since the states that were compared may fill their orbitals differently. The values are for the one that ends lowest. Spins are opposed in all of the Fe–Fe pairs at 3.05 Å. The spins form alternating (001) layers, 3.0 Å apart.", "This is the lowest state found from 16 collinear starts. The list's distances and energies, per Fe, are from rougher runs with fewer k-points, on one structure close to the final one. With the two compared states relaxed and with the full k-points, this state lies 45 meV per Fe below parallel spins. The list leaves out further states, from +38 up. In the list, the state at 0 is a metal.", "Parallel spins weren't found with it split alike, so the difference between the two isn't a coupling of spins alone.", "A distortion to a lower symmetry strains the crystal by up to 0.6% and shifts atoms by up to 0.04 Å, which is averaged out in the structure that is given. Before that averaging, Fe has 6 S at 2.50 to 2.57 Å.", "Without a U, the gap in r²SCAN of a compound with moments on an open d shell can be several times too narrow."]}}